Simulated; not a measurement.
{"formula": "Mo5B2As", "space_group": "I4/mcm", "property": "electric field gradients and quadrupole couplings", "method": {"name": "r²SCAN", "program": "dft", "known_error": "In our tests on 74 crystals, 83 quadrupole couplings of various elements lay typically 10% from the measured ones, and within 25% four times in five, though small ones can be far off."}, "notes": ["The gradients are for atoms at rest. Vzz is the tensor's principal value of largest size. A coupling is the size of eQVzz/h, for the isotope's tabulated quadrupole moment Q (Stone, IAEA, INDC(NDS)-0833, 2021). A site's number counts its element's sites in the structure's order."], "caution": "Some of these results are doubtful; see the notes after them.", "structure": {"cell": {"a": 6.057, "c": 11.187}, "sites": [["Mo", "4c", 0, 0, 0], ["Mo", "16l", 0.1615, 0.6615, 0.1366], ["B", "8h", 0.3775, 0.8775, 0], ["As", "4a", 0, 0, 0.25]], "relaxed_in": "r²SCAN", "starting_structure": "a calculated one from the Alexandria database"}, "values": {"sites": {"Mo1": {"Vzz_1e21_V_per_m2": 8.95, "asymmetry": 0.0, "isotope": "95Mo", "quadrupole_coupling_size_MHz": 4.76, "highest_NQR_line_MHz": 1.43}, "Mo2": {"Vzz_1e21_V_per_m2": -4.22, "asymmetry": 0.51, "isotope": "95Mo", "quadrupole_coupling_size_MHz": 2.25, "highest_NQR_line_MHz": 0.644}, "B": {"Vzz_1e21_V_per_m2": 0.59, "asymmetry": 0.19, "isotope": "11B", "quadrupole_coupling_size_MHz": 0.576, "highest_NQR_line_MHz": 0.29}, "As": {"Vzz_1e21_V_per_m2": 7.26, "asymmetry": 0.0, "Vzz_axis": "along c (towards a neighbouring Mo)", "isotope": "75As", "quadrupole_coupling_size_MHz": 54.6, "highest_NQR_line_MHz": 27.3}}}, "ground_state": {"method": "r²SCAN", "program": "dft", "energy_above_hull_meV_per_atom": 53, "magnetic_order": "none"}, "notes_on_the_results": {"notes": ["By Löwdin's projections, As's p orbital along the axis of Vzz holds 1.13 electrons, and the two across it 1.21 each on average. These counts move charge from anions to cations, so they compare only between sites with like neighbours, and to about 0.03 electron. In our tests an imbalance of under 0.2 electron followed the gradient poorly.", "At Mo1, Mo2 and B, a coarser mesh of k-points may change the gradient by up to a quarter, or by 0.04 × 10²¹ V/m² where it is small."]}, "run_times": {"this_property": ["r²SCAN single point with electric field gradients (16 atoms, 972 k-points): 13 s on 16 vCPUs (AMD EPYC).", "r²SCAN single point with electric field gradients (16 atoms, 432 k-points): 18 s on 4 vCPUs (AMD EPYC).", "r²SCAN single point (16 atoms, 432 k-points): 23 s on 4 vCPUs (AMD EPYC).", "Together these used 6.2 vCPU-minutes."]}}